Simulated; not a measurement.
{"series": "Permittivity and gap: anatase TiO₂ with n times 1 Al for Ti and 1 V for Ti, in the lowest arrangement found, stress-free", "what_changes": "the share", "about": "These values are gathered from the members' own records, and the series may have further members that aren't given here. A pair of members is compared in the methods that have both. The methods disagree on it if two put it in opposite orders, each by more than any stated margin, and it's otherwise too close to tell if one is within that margin. Signs are counted likewise. A percentage is null where the mean size is within the margin. Agreement between methods doesn't show that they're right.", "quantities": [{"quantity": "1000 over the mean static permittivity", "methods_and_checks": [{"for": ["n = 0"], "about": "DFT in VASP at 0 K, in small ordered cells, from structures that the learned potential PET-MAD proposed. Each functional has its own relaxations. A ferroelectric cell's permittivity is that of one frozen domain. So a dopant or strain that makes it more polar can lower it here, and yet raise it at room temperature, by bringing the Curie point nearer. No such permittivity has a check against measurements. Of the checks against measurements that bear on such cells, r²SCAN+rVV10 passed 1 and missed 2, as the members' records say."}, {"for": ["n = 1 in 16 formula units, Ti₁₄AlVO₃₂", "n = 1 in 8 formula units, Ti₆AlVO₁₆"], "about": "DFT in VASP at 0 K, in small ordered cells, from structures that the learned potential PET-MAD proposed. Each functional has its own relaxations. A ferroelectric cell's permittivity is that of one frozen domain. So a dopant or strain that makes it more polar can lower it here, and yet raise it at room temperature, by bringing the Curie point nearer. No such permittivity has a check against measurements. Of the checks against measurements that bear on such cells, r²SCAN+rVV10 passed 1 and missed 3, as the members' records say. It missed the check of changes with doping and alloying. A doped cell is one arrangement in one shape of cell, either of which can decide the sign of a change."}], "members": [{"member": "n = 0", "r²SCAN+rVV10": 21.0, "PBEsol": 19.3, "LDA": 22.4}, {"member": "n = 1 in 16 formula units, Ti₁₄AlVO₃₂", "note": "As the cell repeats, its added Al and V atoms form endless rows of sites under 4 Å apart. By formal charges, its ions' shifts give a polarisation in µC/cm² of 3.2 in r²SCAN+rVV10, 3.2 in PBEsol and 2.8 in the LDA. Its own record lists a doubt.", "r²SCAN+rVV10": 18.0, "PBEsol": 19.7, "LDA": 23.2}, {"member": "n = 1 in 8 formula units, Ti₆AlVO₁₆", "note": "As the cell repeats, its added Al and V atoms form endless sheets of sites under 4 Å apart. By formal charges, its ions' shifts give a polarisation in µC/cm² of 3.5 in r²SCAN+rVV10, 2 in PBEsol and 0 in the LDA. Its own record lists a doubt.", "r²SCAN+rVV10": 18.0, "PBEsol": 10.8, "LDA": 17.1}], "agreement": {"margin": 0.4, "all methods": {"on_each_member's_sign": {"agree": 3, "disagree": 0}, "on_each_pair's_order": {"agree": 1, "disagree": 1, "too_close_to_tell": 1}}, "PBEsol against r²SCAN+rVV10": {"on_each_member's_sign": {"agree": 3, "disagree": 0}, "on_each_pair's_order": {"agree": 1, "disagree": 0, "too_close_to_tell": 2}, "mean_difference": -2.4, "mean_absolute_difference_as_percent_of_the_mean_size": 18.6, "mean_absolute_difference_in_changes_between_members_as_percent_of_their_mean_size": 296.7}, "LDA against r²SCAN+rVV10": {"on_each_member's_sign": {"agree": 3, "disagree": 0}, "on_each_pair's_order": {"agree": 1, "disagree": 1, "too_close_to_tell": 1}, "mean_difference": 1.9, "mean_absolute_difference_as_percent_of_the_mean_size": 13.2, "mean_absolute_difference_in_changes_between_members_as_percent_of_their_mean_size": 203.3}}}, {"quantity": "the permittivity between fields of ±1 MV/cm along the most polarisable axis", "methods_and_checks": [{"for": ["n = 0"], "about": "DFT in VASP at 0 K, in small ordered cells, from structures that the learned potential PET-MAD proposed. Each functional has its own relaxations. Of the checks against measurements that bear on such cells, r²SCAN+rVV10 passed none and missed 1, as the members' records say."}, {"for": ["n = 1 in 16 formula units, Ti₁₄AlVO₃₂", "n = 1 in 8 formula units, Ti₆AlVO₁₆"], "about": "DFT in VASP at 0 K, in small ordered cells, from structures that the learned potential PET-MAD proposed. Each functional has its own relaxations. Of the checks against measurements that bear on such cells, r²SCAN+rVV10 passed none and missed 1, as the members' records say. A doped cell is one arrangement in one shape of cell, either of which can decide the sign of a change."}], "members": [{"member": "n = 0", "r²SCAN+rVV10": 57.3, "PBEsol": 62.6, "LDA": 53.1}, {"member": "n = 1 in 16 formula units, Ti₁₄AlVO₃₂", "note": "As the cell repeats, its added Al and V atoms form endless rows of sites under 4 Å apart. Its own record lists a doubt.", "r²SCAN+rVV10": 67.8, "PBEsol": 64.6, "LDA": 52.2}, {"member": "n = 1 in 8 formula units, Ti₆AlVO₁₆", "note": "As the cell repeats, its added Al and V atoms form endless sheets of sites under 4 Å apart. The field switches it in r²SCAN+rVV10 and PBEsol. Its own record lists a doubt.", "r²SCAN+rVV10": 98.8, "PBEsol": 95.0, "LDA": 65.7}], "agreement": {"margin": 2.0, "all methods": {"on_each_member's_sign": {"agree": 3, "disagree": 0}, "on_each_pair's_order": {"agree": 2, "disagree": 0, "too_close_to_tell": 1}}, "PBEsol against r²SCAN+rVV10": {"on_each_member's_sign": {"agree": 3, "disagree": 0}, "on_each_pair's_order": {"agree": 2, "disagree": 0, "too_close_to_tell": 1}, "mean_difference": -0.567, "mean_absolute_difference_as_percent_of_the_mean_size": 5.5, "mean_absolute_difference_in_changes_between_members_as_percent_of_their_mean_size": 21.9}, "LDA against r²SCAN+rVV10": {"on_each_member's_sign": {"agree": 3, "disagree": 0}, "on_each_pair's_order": {"agree": 2, "disagree": 0, "too_close_to_tell": 1}, "mean_difference": -17.6, "mean_absolute_difference_as_percent_of_the_mean_size": 23.6, "mean_absolute_difference_in_changes_between_members_as_percent_of_their_mean_size": 69.6}}}, {"quantity": "the gap, in eV", "methods_and_checks": [{"for": ["n = 0"], "about": "DFT in VASP at 0 K, in small ordered cells, from structures that the learned potential PET-MAD proposed. Each functional has its own relaxations, but for the hybrids and any G₀W₀, which are on the r²SCAN+rVV10 structures. Of the checks against measurements that bear on such cells, HSE06 passed 1 and missed none, as the members' records say."}, {"for": ["n = 1 in 16 formula units, Ti₁₄AlVO₃₂", "n = 1 in 8 formula units, Ti₆AlVO₁₆"], "about": "DFT in VASP at 0 K, in small ordered cells, from structures that the learned potential PET-MAD proposed. Each functional has its own relaxations, but for the hybrids and any G₀W₀, which are on the r²SCAN+rVV10 structures. Of the checks against measurements that bear on such cells, HSE06 passed 1 and missed none, as the members' records say. A doped cell is one arrangement in one shape of cell, either of which can decide the sign of a change."}], "members": [{"member": "n = 0", "r²SCAN+rVV10": 2.55, "PBEsol": 2.14, "LDA": 2.11, "HSE06": 3.69, "dielectric-dependent hybrid": 3.5, "G₀W₀": 3.91}, {"member": "n = 1 in 16 formula units, Ti₁₄AlVO₃₂", "note": "As the cell repeats, its added Al and V atoms form endless rows of sites under 4 Å apart. Its own record lists a doubt.", "r²SCAN+rVV10": 2.23, "PBEsol": 1.98, "LDA": 1.94, "HSE06": 3.36, "dielectric-dependent hybrid": 3.25}, {"member": "n = 1 in 8 formula units, Ti₆AlVO₁₆", "note": "As the cell repeats, its added Al and V atoms form endless sheets of sites under 4 Å apart. Its own record lists a doubt.", "r²SCAN+rVV10": 1.99, "PBEsol": 1.74, "LDA": 1.71, "HSE06": 3.1, "dielectric-dependent hybrid": 3.0}], "agreement": {"margin": 0.02, "all methods": {"on_each_member's_sign": {"agree": 3, "disagree": 0}, "on_each_pair's_order": {"agree": 3, "disagree": 0}}, "PBEsol against r²SCAN+rVV10": {"on_each_member's_sign": {"agree": 3, "disagree": 0}, "on_each_pair's_order": {"agree": 3, "disagree": 0}, "mean_difference": -0.303, "mean_absolute_difference_as_percent_of_the_mean_size": 13.4, "mean_absolute_difference_in_changes_between_members_as_percent_of_their_mean_size": 28.6}, "LDA against r²SCAN+rVV10": {"on_each_member's_sign": {"agree": 3, "disagree": 0}, "on_each_pair's_order": {"agree": 3, "disagree": 0}, "mean_difference": -0.337, "mean_absolute_difference_as_percent_of_the_mean_size": 14.9, "mean_absolute_difference_in_changes_between_members_as_percent_of_their_mean_size": 28.6}, "HSE06 against r²SCAN+rVV10": {"on_each_member's_sign": {"agree": 3, "disagree": 0}, "on_each_pair's_order": {"agree": 3, "disagree": 0}, "mean_difference": 1.13, "mean_absolute_difference_as_percent_of_the_mean_size": 49.9, "mean_absolute_difference_in_changes_between_members_as_percent_of_their_mean_size": 5.4}, "dielectric-dependent hybrid against r²SCAN+rVV10": {"on_each_member's_sign": {"agree": 3, "disagree": 0}, "on_each_pair's_order": {"agree": 3, "disagree": 0}, "mean_difference": 0.993, "mean_absolute_difference_as_percent_of_the_mean_size": 44.0, "mean_absolute_difference_in_changes_between_members_as_percent_of_their_mean_size": 12.5}}}]}